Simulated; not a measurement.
{"formula": "PrIr4B4", "space_group": "P4_2/n", "property": "optical response and colour of a metal", "method": {"name": "r²SCAN", "program": "our DFT code", "known_error": "In our tests on 21 metals, its reflectance near 633 nm missed the measured one by 4 percentage points in the median, but by 19 to 28 in copper, TiN and AuAl₂, and in an earlier test by 38 in VN."}, "notes": ["The spectrum is that of independent particles, without local fields or spin–orbit coupling. The free electrons' damping isn't calculated, but taken as 0.1 eV. The transitions between bands are smeared by 0.1 eV, and their lifetimes, which would smooth peaks and dips, are left out.", "A reflectance is a flat surface's at normal incidence, and the colour is that of its mirror reflection in daylight. They and ε are means over polarisations. The film is free-standing and has that mean ε, and the sunlight is AM1.5G. The sphere is far smaller than the wavelength, and a value for a range is a mean over photon energy.", "The 4f electrons of Pr are held in the core, so every transition from or to them is missing.", "The lowest plasmon is taken as the first energy at which ε₁ rises through zero with an ε₂ under 2, or under 5 if that zero is sharp. The strongest peak of energy loss can lie far higher. Over 8 eV ε₁ often grazes zero, so the plasmon can be many eV wide, and another zero could have counted. Its energy hasn't been tested against measurement.", "The remaining notes are on the crystal's structure and ground state.", "Pr is calculated as trivalent, with its 4f electrons held in the core, so their moment and levels are left out. Its PAW file is pslibrary's, regenerated with an added f projector that was set by agreement with VASP.", "The ground state's values with spin–orbit coupling are our DFT code's without it, plus the changes that VASP finds in r²SCAN, since our DFT code can't add it with our PAW files that hold 4f electrons in the core."], "values": {"unscreened_plasma_energy_of_free_electrons_eV": 2.44, "least_unscreened_plasma_energy_over_polarisations_eV": 1.68, "polarisation_of_plasmon_and_onset": "along c", "lowest_plasmon_eV": 19.09, "interband_onset_eV": null, "reflectance_percent": {"450 nm": 45, "550 nm": 48, "633 nm": 48, "650 nm": 48}, "permittivity_at_633_nm": {"ε1": 11, "ε2": 19}, "interband_ε2": {"0.5 eV": 46, "0.75 eV": 31, "1 eV": 19, "1.25 eV": 20, "1.5 eV": 18, "2 eV": 20, "3 eV": 14, "5 eV": 10}, "colour_CIELAB": {"L*": 75, "a*": 0, "b*": 3, "C*": 3}, "sunlight_absorbed_by_an_opaque_piece_percent": 50, "daylight_through_a_10_nm_film_percent": 23, "width_of_hyperbolic_range_eV": 0.0, "absorption_of_a_small_sphere_in_water_um2_per_um3": {"400 to 700 nm": 12, "700 to 1350 nm": 4.8}, "mean_interband_ε2_from_800_to_2500_nm": 25}, "structure": {"origin_choice": 2, "cell": {"a": 7.688, "c": 3.962}, "sites": [["Pr", "2a", 0.25, 0.25, 0.25], ["Ir", "8g", 0.0905, 0.6409, 0.1426], ["B", "8g", 0.0292, 0.9081, 0.1437]], "relaxed_in": "r²SCAN", "starting_structure": "a calculated one from the Materials Project"}, "ground_state": {"method": "r²SCAN", "program": "our DFT code", "energy_above_hull_meV_per_atom": 0, "magnetic_order_without_4f_moments": "none"}, "notes_on_the_results": {"notes": ["The free electrons' plasma energy is 2.44 eV (1.7 across c and 3.5 along c). The plasmon is given for light polarised along c, where the crystal conducts best. That polarisation's ε₁ first rises through zero at 1.11 eV, but with an ε₂ of 19 that is too damped to count as a plasmon. The lowest zero that is sharp, or has little loss, is the plasmon at 19.09 eV.", "For light polarised along c, the ε₂ of the transitions between bands is already over 1 at 0.3 eV, the lowest energy that is looked at, so no onset is given. A clear window, in which it stays under 1 just above the plasmon, is looked for only where the plasmon lies under 5 eV.", "At 633 nm, depending on the polarisation, it reflects 49% across c and 46% along c, a contrast of 4 points by the unrounded values.", "The absorption of a small sphere of it in water has no strong, clear peak between 0.5 and 5 eV, but rises to 44 μm² per μm³ by 5 eV. The sphere's plasmon needs ε₁ near −3.5 and a small ε₂.", "From 0.3 eV, the lowest energy that is looked at, to 1.10 eV, ε₁ is negative for one polarisation and positive for another, and that is the widest of several such stretches. But to count as hyperbolic it has to be larger in size than ε₂ in both, and no such range is 0.05 eV wide. Within that stretch it comes nearest at 0.89 eV, where ε is 12 + 22i across c and −14 + 24i along c."]}, "run_times": {"this_property": ["Our DFT code, r²SCAN single point with independent-particle optics (18 atoms, 252 k-points, 124 empty bands): 38 min on 16 vCPUs (AMD EPYC)."]}}